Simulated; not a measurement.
{"formula": "BeSnN2", "space_group": "I-42d", "property": "Raman spectrum", "method": {"name": "harmonic modes at Γ, from force constants, Born charges and Raman tensors by perturbation theory in r²SCAN, with Placzek's formula for a powder's areas at 532 nm and 300 K, off resonance", "program": "The DFT code, with our own scripts for the modes, their symmetries and their areas", "known_error": "In our tests on 40 insulators, half of 110 measured Raman lines were met within 1.4%, and nine in ten within 7%; the line of largest area was the one that is measured strongest in 8 of 10 crystals (whose spectra we took from memory), and no efficiency was set against a measured one."}, "notes": ["Strongest means of largest area. Widths aren't calculated, and a narrow line may stand taller.", "Only a few kinds of bond are examined in naming a mode's motion, so it may also stretch others.", "Stability away from Γ wasn't calculated.", "The values leave out spin–orbit coupling.", "The remaining notes are on the crystal's structure and ground state.", "The gap in r²SCAN is typically 20 to 30% too narrow, by our tests."], "caution": "Some of these results are doubtful; see the notes after them.", "structure": {"cell": {"a": 4.433, "c": 8.963}, "sites": [["Be", "4a", 0, 0, 0], ["Sn", "4b", 0, 0, 0.5], ["N", "8d", 0.1978, 0.25, 0.125]], "relaxed_in": "r²SCAN", "starting_structure": "a calculated one from the Open Quantum Materials Database"}, "values": {"lines_allowed_by_symmetry": 13, "strongest_line_cm-1": 601, "strongest_line_percent_of_area": 69, "strongest_line_efficiency_1e-9_per_cm_per_sr": 2600, "total_efficiency_1e-9_per_cm_per_sr": 3800, "lines": [{"frequency_cm-1": 176, "symmetry": "E", "area_percent_of_strongest": "<1", "kinetic_energy_and_motion": "Sn 92%"}, {"frequency_cm-1": 225, "symmetry": "B1", "area_percent_of_strongest": "<1", "kinetic_energy_and_motion": "Sn 93%"}, {"frequency_cm-1": 316, "symmetry": "B2", "area_percent_of_strongest": 2, "kinetic_energy_and_motion": "N 49%, Be 30%, Sn 21%"}, {"frequency_cm-1": 395, "symmetry": "E", "area_percent_of_strongest": "<1", "kinetic_energy_and_motion": "N 66%, Sn 18%, Be 16%"}, {"frequency_cm-1": 537, "symmetry": "E", "area_percent_of_strongest": 1, "kinetic_energy_and_motion": "N 52%, Be 44%; stretches Be–N"}, {"frequency_cm-1": 573, "symmetry": "E", "area_percent_of_strongest": "<1", "kinetic_energy_and_motion": "Be 62%, N 34%"}, {"frequency_cm-1": 584, "symmetry": "B2", "area_percent_of_strongest": 1, "kinetic_energy_and_motion": "Be 61%, N 39%; stretches Be–N"}, {"frequency_cm-1": 601, "symmetry": "A1", "area_percent_of_strongest": 100, "kinetic_energy_and_motion": "N 100%"}, {"frequency_cm-1": 603, "symmetry": "E", "area_percent_of_strongest": 2, "kinetic_energy_and_motion": "N 66%, Be 31%; stretches Be–N"}, {"frequency_cm-1": 614, "symmetry": "B1", "area_percent_of_strongest": "<1", "kinetic_energy_and_motion": "Be 93%; stretches Be–N"}, {"frequency_cm-1": 649, "symmetry": "B1", "area_percent_of_strongest": "<1", "kinetic_energy_and_motion": "N 94%"}, {"frequency_cm-1": 652, "symmetry": "E", "area_percent_of_strongest": 17, "kinetic_energy_and_motion": "N 57%, Be 41%"}, {"frequency_cm-1": 668, "symmetry": "B2", "area_percent_of_strongest": 20, "kinetic_energy_and_motion": "N 94%"}], "optical_modes_by_where_symmetry_allows_them": {"Raman": "A1 + 3B1", "Raman and infrared": "3B2 + 6E", "neither Raman nor infrared": "2A2"}, "mean_electronic_permittivity": 6.12}, "ground_state": {"method": "r²SCAN", "program": "dft", "energy_above_hull_meV_per_atom": 85, "magnetic_order": "none"}, "notes_on_the_results": {"notes": ["In the vibration at 601 cm⁻¹, with the largest move of an atom taken as 0.1 Å, the first-order changes of length include +0.05 Å for Be–N (1.80 Å long) and −0.06 Å for Sn–N (2.07 Å long).", "With a least direct gap of only 1.71 eV in r²SCAN, the Raman strengths are rough, and in our test a gap of 1.2 eV gave ZnO the wrong strongest line. They grow fast as a gap narrows, so any error in the gap shows in them, and a laser of 2.33 eV that is near the real gap, or above it, gives other strengths, by resonance.", "Polar modes are given at their transverse frequencies, with only the Raman area that is scattered within about 15 cm⁻¹ of those. Their longitudinal and oblique waves scatter at other frequencies, up to 803 cm⁻¹, and are left out of the lines, the total and the shares.", "The remaining notes are on the crystal's structure and ground state.", "Another structure of this formula, one built by analogy with a form of BeSiN₂, in space group Pna2_1, lies 28 meV per atom below the crystal."]}, "run_times": {"this_property": ["r²SCAN DFPT Γ-point phonons, permittivity and Born charges with their ground state (8 atoms, 200 k-points, further k-points of its own for the field's response): 22 s on 16 vCPUs (Intel Xeon).", "r²SCAN DFPT Raman tensors and χ⁽²⁾ with their ground state (8 atoms, 5×5×5 k-mesh, 10×10×10 k-mesh for the density and further k-points of its own for the field's response): 83 s on 16 vCPUs (Intel Xeon).", "Together these used 28 vCPU-minutes."]}}